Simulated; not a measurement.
{"formula": "Ca2AgGaF8", "space_group": "Cmmm", "property": "band gap under pressure", "method": {"name": "r²SCAN, from cells of slightly less and more volume with the shape and atoms relaxed, at 0 K", "program": "dft", "known_error": "In our tests of r²SCAN on nine mostly stiff crystals without moments, the gap's dE/d ln V was on average 1.0 eV from the measured one and its dE/dP 7 meV per GPa, though a soft crystal's error per GPa can be many times that."}, "notes": ["The remaining notes are on the crystal's structure and ground state.", "r²SCAN puts Cu's and Ag's filled d levels too high, so such a compound's gap is typically 1 to 2 eV too narrow, and can close."], "caution": "Some of these results are doubtful; see the notes after them.", "structure": {"cell": {"a": 6.958, "b": 7.041, "c": 7.173}, "sites": [["Ag", "2a", 0, 0, 0], ["Ca", "4l", 0, 0.5, 0.2543], ["Ga", "2d", 0, 0, 0.5], ["F", "4g", 0.3158, 0, 0], ["F", "4h", 0.2787, 0, 0.5], ["F", "8n", 0, 0.1866, 0.3117]], "relaxed_in": "r²SCAN", "starting_structure": "a calculated one from the Alexandria database"}, "values": {"gap_slope_with_pressure_meV_per_GPa": -3.2, "gap_slope_with_log_volume_eV": 0.24, "least_direct_gap_slope_with_log_volume_eV": -0.07, "hydrostatic_bulk_modulus_GPa": 77.1}, "ground_state": {"method": "r²SCAN", "program": "dft", "energy_above_hull_meV_per_atom": 51, "band_gap_eV": 3.03, "magnetic_order": "none"}, "notes_on_the_results": {"notes": ["With 2% less and more volume (steps of 0.02 in ln V), and the shape and atoms relaxed, the pressure changes by +1.62 and −1.47 GPa, which is a bulk modulus of 77.1 GPa. Each 1% of volume changes a by 0.38%, b by 0.38% and c by 0.24%.", "The r²SCAN gap changes by −4 meV when squeezed and by +6 meV when stretched, so dE/d ln V is 0.24 eV and dE/dP is −3.2 meV per GPa.", "The least direct gap changes by +3 meV when squeezed and by 0 meV when stretched, so its dE/d ln V is −0.07 eV and its dE/dP is 0.9 meV per GPa. The two sides differ, so that slope is rough.", "A slope of under 1 eV in the volume is within the method's error, so even its sign is unsure."]}, "run_times": {"this_property": ["r²SCAN relaxation in a fixed cell, 6 runs (12 atoms, 216 k-points): from 6 s (2 steps) to 14 s (5 steps) on 16 vCPUs (AMD EPYC), summing to 59 s.", "r²SCAN single point with band energies, 3 runs (12 atoms, 72 k-points): from 10 s (bands at 43 k-points) to 11 s (bands at 41 k-points) on 4 vCPUs (AMD EPYC), summing to 31 s.", "Together these used 18 vCPU-minutes."]}}